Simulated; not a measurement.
{"material": "amorphous Co₄₃Cu₁₄.₂Nb₁₄.₂Ti₁₄.₂Zr₁₄.₂", "nominal_atomic_percent": {"Co": 43.0, "Cu": 14.2, "Nb": 14.2, "Ti": 14.2, "Zr": 14.2}, "how_its_cells_were_made": "The learned potential PET-OMat-S 1.0 cooled 4 melts of about 98 atoms (starting temperature 1900 to 2100 K) at 15 to 17 K/ps, with its pressure corrected to DFT's, to 45% of their starting temperature, and then to 300 K in a few ps. VASP, in r²SCAN at one k-point, with collinear spin from a ferromagnetic start, then relaxed each glass's atoms and volume at 0 K. So fast a quench leaves more disorder than a real glass has, and the composition may really crystallise or unmix.", "cell": "Number 3 of 4. One cell's values scatter about the glass's.", "atoms_in_the_cell": {"Co": 44, "Cu": 14, "Nb": 14, "Ti": 14, "Zr": 14}, "structure": {"method": "A learned potential's quench, relaxed in r²SCAN by VASP.", "cubic_cell_side_angstrom": 11.259, "positions_angstrom": {"Co": [[7.2, 3.58, 4.59], [5.46, 10.66, 3.95], [7.66, 10.52, 7.81], [1.41, 5.53, 10.13], [2.16, 5.0, 5.5], [4.68, 7.92, 8.62], [7.78, 7.25, 1.85], [1.27, 10.03, 4.7], [4.63, 2.02, 11.09], [7.58, 1.04, 3.81], [2.14, 6.56, 7.8], [10.67, 8.08, 4.56], [2.36, 9.84, 0.2], [9.09, 7.19, 6.26], [3.3, 0.58, 3.91], [2.73, 2.78, 4.98], [4.89, 3.64, 9.11], [9.2, 9.63, 6.29], [0.98, 1.43, 4.09], [6.7, 8.9, 0.43], [5.62, 6.55, 0.9], [7.25, 10.27, 5.2], [4.54, 2.08, 6.99], [4.71, 3.73, 2.98], [6.25, 9.51, 9.35], [3.5, 9.81, 4.93], [2.08, 7.66, 5.31], [0.17, 3.97, 4.3], [5.43, 1.23, 2.13], [0.38, 3.31, 10.97], [3.54, 5.99, 3.91], [7.08, 5.89, 5.81], [0.89, 8.84, 2.65], [7.09, 1.82, 0.19], [8.92, 2.8, 7.98], [6.05, 5.77, 8.32], [3.87, 10.19, 9.26], [4.7, 4.11, 5.32], [11.01, 0.63, 10.76], [9.02, 8.52, 0.23], [11.25, 7.0, 8.91], [10.84, 0.4, 5.96], [2.21, 4.11, 3.17], [9.12, 4.14, 5.85]], "Cu": [[4.12, 10.37, 2.0], [2.22, 8.25, 9.49], [7.3, 4.05, 9.87], [9.04, 1.2, 1.64], [5.7, 8.43, 2.55], [5.37, 8.25, 4.97], [11.05, 4.28, 8.75], [2.8, 3.56, 10.71], [10.42, 10.42, 1.34], [2.07, 1.1, 11.22], [1.52, 10.77, 9.04], [7.69, 5.06, 0.91], [0.89, 1.98, 8.97], [9.58, 3.64, 1.49]], "Nb": [[6.46, 3.69, 7.02], [5.31, 11.05, 11.15], [0.63, 4.84, 1.5], [9.4, 2.55, 10.34], [8.27, 1.17, 6.18], [11.11, 2.72, 6.5], [7.26, 10.52, 2.18], [3.52, 1.39, 9.05], [10.14, 0.24, 8.29], [3.4, 5.69, 1.45], [11.19, 9.23, 10.42], [3.88, 5.9, 9.78], [8.02, 8.16, 4.3], [1.45, 7.38, 0.61]], "Ti": [[6.76, 8.04, 7.17], [10.14, 7.91, 2.16], [1.04, 6.44, 3.55], [3.19, 2.28, 1.95], [4.25, 8.34, 0.0], [5.42, 4.03, 0.39], [6.76, 6.93, 10.2], [0.23, 1.99, 1.75], [3.09, 8.92, 7.2], [9.64, 2.45, 4.01], [7.19, 2.91, 2.39], [3.21, 8.2, 2.96], [5.34, 1.85, 4.63], [1.65, 10.99, 2.32]], "Zr": [[9.95, 10.67, 3.92], [8.66, 5.47, 8.09], [6.07, 5.82, 3.42], [8.42, 10.86, 10.65], [0.25, 9.05, 7.0], [0.01, 5.88, 6.34], [6.69, 1.46, 8.94], [5.24, 10.83, 6.88], [9.27, 5.47, 3.57], [9.04, 8.41, 8.8], [9.92, 6.0, 10.93], [2.16, 0.61, 6.48], [2.61, 3.88, 7.73], [4.35, 6.29, 6.47]]}}, "density": {"method": "The volume that VASP's r²SCAN gave after the learned potential's quench.", "known_error": "Against 31 measured amorphous metals it was 3% high on average, and its root-mean-square error in a change was 9%.", "g_per_cm3": 7.83}}